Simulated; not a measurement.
{"formula": "PaIrSn", "space_group": "F-43m", "property": "Mössbauer parameters", "of": {"nucleus": "193Ir"}, "method": {"name": "r²SCAN", "program": "dft", "known_error": "In our tests its isomer shifts missed 7 measured ones by 0.12 mm/s on average, of a range of 2.5, but none was in an alloy."}, "notes": ["The parameters are for atoms at rest. They are calculated with harder PAW data than usual. Velocities are for the γ ray of 73 keV.", "The isomer shift is against Ir metal, from the density at the nucleus by a straight line that is fitted to the measured shifts of 7 sites. So few sites make the known error itself unsure, and five of them are complex ions, which we calculated in salts of our own choice.", "The values leave out spin–orbit coupling.", "The remaining notes are on the crystal's structure and ground state.", "Few compounds of Pa have been made, so a missing competing phase is likelier than usual.", "The ground state's two gaps alone don't show whether spin–orbit coupling has inverted the bands.", "In an intermetallic compound, boride, carbide or silicide of a transition metal, the gap in r²SCAN can be too wide as well as too narrow.", "With spin–orbit coupling a gap in r²SCAN is usually too narrow, unless the bands are inverted, so it needn't be nearer the real one than the gap without."], "values": {"sites": {"Ir": {"isomer_shift_mm_per_s": 1.19, "quadrupole_splitting_mm_per_s": 0}}}, "structure": {"cell": {"a": 6.594}, "sites": [["Pa", "4a", 0, 0, 0], ["Ir", "4c", 0.25, 0.25, 0.25], ["Sn", "4b", 0.5, 0.5, 0.5]], "relaxed_in": "r²SCAN", "starting_structure": "a calculated one from the Alexandria database"}, "ground_state": {"method": "r²SCAN", "program": "dft", "energy_above_hull_meV_per_atom": 0, "magnetic_order": "none"}, "notes_on_the_results": {"notes": ["By Löwdin's projections, Ir's d orbitals hold 7.85 electrons. These counts move charge from anions to cations, so they compare only between sites with like neighbours, and to about 0.03 electron."]}, "run_times": {"this_property": ["r²SCAN single point with electric field gradients (3 atoms, 8×8×8 k-mesh, 800 eV cutoff): 30 s on 4 vCPUs (Intel Xeon).", "r²SCAN single point (3 atoms, 8×8×8 k-mesh): 15 s on 4 vCPUs (Intel Xeon).", "Together these used 3.0 vCPU-minutes."]}}